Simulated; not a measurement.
{"formula": "MgIr2B2", "space_group": "I4/mmm", "property": "plasma frequency and Fermi velocity", "method": {"name": "r²SCAN", "program": "The DFT code and BoltzTraP2 26.3.1", "known_error": "In our tests on 28 metals, its plasma frequencies missed the measured ones by 13% in the median and were mostly too high, most of all in the magnets Fe and FeSn, at 1.7 and 2.6 times the measured."}, "notes": ["BoltzTraP2 interpolated the bands from 301 irreducible k-points. The sums over the Fermi surface are at 300 K, without spin–orbit coupling. The plasma frequency is Drude's, unscreened. All electrons are taken to have one mean free path λ, which isn't calculated. Correlations that make electrons heavier are left out."], "values": {"plasma_frequency_eV": 3.37, "rms_fermi_velocity_1e5_m_per_s": 6.32, "resistivity_times_mean_free_path_1e-16_ohm_m2": 30.7, "lowest_plasma_frequency_eV": 2.6, "highest_plasma_frequency_eV": 3.69, "resistivity_times_mean_free_path_along_best_axis_1e-16_ohm_m2": 24.5, "resistivity_times_mean_free_path_along_worst_axis_1e-16_ohm_m2": 62.6}, "structure": {"cell": {"a": 3.825, "c": 8.144}, "sites": [["Mg", "2a", 0, 0, 0], ["Ir", "4d", 0, 0.5, 0.25], ["B", "4e", 0, 0, 0.3848]], "relaxed_in": "r²SCAN", "starting_structure": "a calculated one from the Open Quantum Materials Database"}, "ground_state": {"method": "r²SCAN", "program": "dft", "energy_above_hull_meV_per_atom": 12, "magnetic_order": "none"}, "notes_on_the_results": {"notes": ["The plasma frequency is 3.69 eV in the ab plane and 2.60 along c, with a root mean square of 3.37. On their own k-mesh, these sums have 0.13 states per eV and atom at the Fermi level.", "The resistivity times λ is 24.5 × 10⁻¹⁶ Ω m² in the ab plane and 62.6 along c, with a harmonic mean of 30.7.", "The remaining notes are on the crystal's structure and ground state.", "The crystal lies 12 meV per atom above another structure of this formula, one built by analogy with a form of CaIr₂B₂, in space group Fddd."]}, "run_times": {"this_property": ["r²SCAN single point with band energies, 3 runs (5 atoms, 800 k-points): from 7 s (bands at 114 k-points) to 10 s (bands at 320 k-points) on 4 vCPUs (AMD EPYC), summing to 26 s.", "BoltzTraP2, band interpolation and Boltzmann transport, 2 runs (5 atoms, 5 bands): 9 s (114 irreducible k-points) and 9 s (301 irreducible k-points) on 4 vCPUs (Intel Xeon).", "Together these used 2.9 vCPU-minutes."]}}